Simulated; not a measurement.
{"formula": "Gd2Fe12P7", "space_group": "Pm", "property": "electric field gradients and quadrupole couplings", "method": {"name": "r²SCAN", "program": "dft", "known_error": "In our tests on 74 crystals, none a known magnet or with a U, 83 quadrupole couplings lay typically 10% from the measured ones, but small ones can be far off, and in four salts with nearly degenerate d orbitals Fe's Mössbauer splittings were mostly 1.6 to 3 times too large."}, "notes": ["The gradients are for atoms at rest. Vzz is the tensor's principal value of largest size. A coupling is the size of eQVzz/h, for the isotope's tabulated quadrupole moment Q (Stone, IAEA, INDC(NDS)-0833, 2021). A site's number counts its element's sites in the structure's order.", "Spin–orbit coupling is left out, which can move the gradients at and beside Gd. In our tests it moved some heavy elements' by next to nothing, and Bi's in Bi₂Se₃ by over half.", "The gradient at Gd1 and Gd2 is less sure than the known error says: in our tests on three metals, Gd's was 0.4 to 1.6 times the measured one.", "The gradients are those of the magnetic state, whose order, uneven filling of the orbitals or slight distortion can give a site a gradient or an asymmetry that the structure's symmetry forbids. Where it makes a site's atoms differ, the largest is given. An NQR line leaves out the hyperfine field of that order, which would split it.", "The remaining notes are on the crystal's structure and ground state.", "r²SCAN puts the magnetic metals Cr, Fe and Co too low in energy beside many of their compounds, so one that has been made can seem unstable, most of all where that element is among its competing phases.", "A non-collinear magnetic order, of which none was calculated, may be lower.", "r²SCAN can give a metal moments that are too large, or that the real one lacks, and can choose the wrong order."], "caution": "Some of these results are doubtful; see the notes after them.", "values": {"sites": {"Gd1": {"Vzz_1e21_V_per_m2": -0.53, "asymmetry": 0.28, "Vzz_axis": "at 87° to its shortest bond (to P)", "isotope": "155Gd", "quadrupole_coupling_size_MHz": 16.4, "highest_NQR_line_MHz": 8.3}, "Gd2": {"Vzz_1e21_V_per_m2": -1.36, "asymmetry": 0.7, "Vzz_axis": "along b", "isotope": "155Gd", "quadrupole_coupling_size_MHz": 41.6, "highest_NQR_line_MHz": 22.5}, "Fe1": {"Vzz_1e21_V_per_m2": -2.76, "asymmetry": 0.85}, "Fe2": {"Vzz_1e21_V_per_m2": 2.0, "asymmetry": 0.9}, "Fe3": {"Vzz_1e21_V_per_m2": -1.51, "asymmetry": 0.01}, "Fe4": {"Vzz_1e21_V_per_m2": -2.49, "asymmetry": 0.48}, "Fe5": {"Vzz_1e21_V_per_m2": -0.6, "asymmetry": 0.07}, "Fe6": {"Vzz_1e21_V_per_m2": 1.76, "asymmetry": 0.69}, "Fe7": {"Vzz_1e21_V_per_m2": -3.1, "asymmetry": 0.54}, "Fe8": {"Vzz_1e21_V_per_m2": 1.46, "asymmetry": 0.27}, "Fe9": {"Vzz_1e21_V_per_m2": -2.34, "asymmetry": 0.57}, "Fe10": {"Vzz_1e21_V_per_m2": -4.68, "asymmetry": 0.28}, "Fe11": {"Vzz_1e21_V_per_m2": 2.69, "asymmetry": 0.5}, "Fe12": {"Vzz_1e21_V_per_m2": -3.74, "asymmetry": 0.41}, "P1": {"Vzz_1e21_V_per_m2": 1.55, "asymmetry": 0.8}, "P2": {"Vzz_1e21_V_per_m2": 1.33, "asymmetry": 0.81}, "P3": {"Vzz_1e21_V_per_m2": -3.43, "asymmetry": 0.64}, "P4": {"Vzz_1e21_V_per_m2": 3.23, "asymmetry": 0.56}, "P5": {"Vzz_1e21_V_per_m2": -1.42, "asymmetry": 0.63}, "P6": {"Vzz_1e21_V_per_m2": 0.57, "asymmetry": 0.53}, "P7": {"Vzz_1e21_V_per_m2": -0.75, "asymmetry": 0.51}}}, "structure": {"cell": {"a": 9.273, "b": 3.614, "c": 9.329, "beta": 119.34}, "sites": [["Gd", "1a", 0, 0, 0], ["Gd", "1b", 0.3318, 0.5, 0.669], ["Fe", "1a", 0.0873, 0, 0.382], ["Fe", "1a", 0.2951, 0, 0.9082], ["Fe", "1a", 0.3897, 0, 0.212], ["Fe", "1a", 0.6189, 0, 0.7087], ["Fe", "1a", 0.7789, 0, 0.1762], ["Fe", "1a", 0.8209, 0, 0.6092], ["Fe", "1b", 0.0493, 0.5, 0.7649], ["Fe", "1b", 0.2321, 0.5, 0.2849], ["Fe", "1b", 0.5552, 0.5, 0.1345], ["Fe", "1b", 0.5774, 0.5, 0.4675], ["Fe", "1b", 0.7088, 0.5, 0.9435], ["Fe", "1b", 0.8973, 0.5, 0.4322], ["P", "1a", 0.0816, 0, 0.6348], ["P", "1a", 0.375, 0, 0.4548], ["P", "1a", 0.5487, 0, 0.9268], ["P", "1a", 0.6709, 0, 0.3401], ["P", "1b", 0.2528, 0.5, 0.0334], ["P", "1b", 0.7945, 0.5, 0.75], ["P", "1b", 0.9412, 0.5, 0.2023]], "relaxed_in": "r²SCAN", "starting_structure": "a calculated one from the Materials Project"}, "ground_state": {"method": "r²SCAN", "program": "dft", "energy_above_hull_meV_per_atom": 40, "magnetic_order": "ferrimagnetic", "kind_of_order_is_decided_in_this_method": false}, "notes_on_the_results": {"notes": ["At Fe1, Fe2, Fe3, Fe4, Fe5, Fe6, Fe7, Fe8, Fe9, Fe10, Fe11, Fe12, P1, P2, P3, P4, P5, P6 and P7, a coarser mesh of k-points may change the gradient by up to a quarter, or by 0.04 × 10²¹ V/m² where it is small.", "Where the asymmetry is near 1, Vzz's sign and axis say little.", "The remaining notes are on the crystal's structure and ground state.", "The crystal's relaxation began in space group P-6 with 21 atoms in the primitive cell, and didn't keep that symmetry.", "The magnetic order is undecided, since the lowest states are too close to rank with confidence."]}, "run_times": {"this_property": ["r²SCAN single point with electric field gradients, 2 runs (21 atoms, spin-polarised): 4.4 min (320 k-points) and 9.5 min (704 k-points) on 16 vCPUs (AMD EPYC)."]}}